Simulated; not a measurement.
{"formula": "La4BiSb2As", "space_group": "P2/m", "property": "plasma frequency and Fermi velocity", "method": {"name": "r²SCAN+rVV10", "program": "The DFT code and BoltzTraP2 26.3.1", "known_error": "In our tests on 28 metals, its plasma frequencies missed the measured ones by 13% in the median and were mostly too high, most of all in the magnets Fe and FeSn, at 1.7 and 2.6 times the measured."}, "notes": ["BoltzTraP2 interpolated the bands from 11790 irreducible k-points. The sums over the Fermi surface are at 300 K, without spin–orbit coupling. The plasma frequency is Drude's, unscreened. All electrons are taken to have one mean free path λ, which isn't calculated. Correlations that make electrons heavier are left out."], "caution": "Some of these results are doubtful; see the notes after them.", "values": {"plasma_frequency_eV": 0.82, "rms_fermi_velocity_1e5_m_per_s": 3.61, "resistivity_times_mean_free_path_1e-16_ohm_m2": 284, "lowest_plasma_frequency_eV": 0.76, "highest_plasma_frequency_eV": 0.91, "resistivity_times_mean_free_path_along_best_axis_1e-16_ohm_m2": 238, "resistivity_times_mean_free_path_along_worst_axis_1e-16_ohm_m2": 321}, "structure": {"cell": {"a": 7.92, "b": 4.569, "c": 7.931, "beta": 109.42}, "sites": [["La", "2m", 0.2415, 0, 0.739], ["La", "2n", 0.2475, 0.5, 0.2579], ["Bi", "1a", 0, 0, 0], ["Sb", "1e", 0.5, 0.5, 0], ["Sb", "1g", 0.5, 0, 0.5], ["As", "1f", 0, 0.5, 0.5]], "relaxed_in": "r²SCAN+rVV10", "starting_structure": "a calculated one from the Alexandria database"}, "ground_state": {"method": "r²SCAN+rVV10", "program": "dft", "energy_above_hull_meV_per_atom": 26, "magnetic_order": "none"}, "notes_on_the_results": {"notes": ["The plasma frequency is 0.91 eV along [10−1], 0.78 along b and 0.76 along [101], with a root mean square of 0.82. On their own k-mesh, these sums have 0.067 states per eV and atom at the Fermi level.", "The resistivity times λ is 238 × 10⁻¹⁶ Ω m² along [10−1], 307 along b and 321 along [101], with a harmonic mean of 284.", "In this method it has few carriers, whose number rests on a slight overlap of the bands, so these figures are only rough.", "The remaining notes are on the crystal's structure and ground state.", "Spin–orbit coupling takes the ground state's density of states at the Fermi level from 0.06 to 0.09 per eV per atom."]}, "run_times": {"this_property": ["r²SCAN+rVV10 single point with band energies, 16 runs (8 atoms, 168 k-points): from 10 s (bands at 78 k-points) to 81 s (bands at 2,358 k-points) on 16 vCPUs (AMD EPYC), summing to 12 min.", "BoltzTraP2, band interpolation and Boltzmann transport, 4 runs (8 atoms, 7 bands): from 3 s (78 irreducible k-points) to 12 s (1,584 irreducible k-points) on 4 vCPUs (AMD EPYC), summing to 22 s.", "BoltzTraP2, band interpolation and Boltzmann transport, 2 runs (8 atoms, 7 bands): 43 s (4,137 irreducible k-points) and 7.0 min (11,790 irreducible k-points) on 32 vCPUs.", "Together these used 7.2 vCPU-hours."]}}